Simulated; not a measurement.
{"what": "the O 1s XPS line, atom by atom", "series": ["the O 1s line in this stack, by the atom's bonds and depth, with typical atoms of the commonest and the most unlike bondings", "the core lines of amorphous HfO₂ between electrodes, by the electrode", "the O 1s line of O in each bonding at an interface, from that of the amorphous HfO₂ there, by the stack"], "stack": "amorphous HfO₂ between TiN(001) electrodes with 5.2 more O per nm²", "model": "The clean cell has 301 atoms and an area of 116 Å², with sides of 10.8 and 10.8 Å. It repeats the electrode and the oxide with no vacuum, so it's a shorted capacitor with two interfaces, whose outer planes of metal are 20.0 Å apart. The electrode is 5 atomic planes of rock-salt TiN(001). It has r²SCAN's lattice. The oxide has 6 O atoms beyond its formula for each interface. So thin a glass lies partly in layers along the electrodes. In r²SCAN this glass's bands lie about 0.3 eV higher in its middle than near its faces, which a charged defect feels. The learned potential PET-MAD melted the oxide and cooled it over 19 ps to its bulk's density, with springs that kept the electrode whole and the layers from mixing. r²SCAN took the lowest of 3 such stacks, tried 14 local disturbances on it (none of the last round lowered it by over 0.06 eV), and relaxed its atoms and period. It is one model, and a real interface has many structures. A barrier comes from a straight line through the oxide's inner potentials, extended towards the metal, though in a glass they can bend. ", "method": "XPS binding energies by ΔSCF in VASP 6.6.1, with plane waves to 420 eV and PAW potentials, in the meta-GGA r²SCAN, the meta-GGA LAK and the GGA PBEsol, each self-consistent. A binding energy is the total energy with one core electron taken from one atom, less the ground state's, with the atoms held. The valence electrons relax about the hole. The hole is spherical and has no spin, and the other core electrons are frozen, so there are no multiplets, spin–orbit splittings, satellites or widths. The structures were relaxed beforehand in our DFT code's r²SCAN. The runs have the one k-point (¼, ¼, 0), 0.2 eV of Gaussian smearing and no spin. The electron goes to the Fermi level, so the cell stays neutral. The hole's periodic images are removed by this study's own model of a Gaussian charge between grounded plates, with the oxide's calculated optical permittivity. The metal's electrons screen the hole, partly on its own atom, whose gain is counted in the bands within about 1 eV of the Fermi level. Holes are made only in the metal and within about 5.5 Å of it, since in so small a cell a further one and its images can pull the oxide's conduction band down to the Fermi level. The PAW files are Hf_sv_GW, N, O and Ti_sv. Where mixing didn't settle, a run went on by direct minimisation, and any error from FEXCP is that first try's.", "known_errors": "Against measurements, this study's HSE06 values (r²SCAN's at metals) were off on average by 0.32 eV (28.4%) in 55 shifts of atoms at interfaces or defects (with the right sign in 50 of the 51 of 0.3 eV or more), 0.33 eV (12.1%) in 16 shifts between layers (with the right sign in 16 of the 16 of 0.3 eV or more) and 0.42 eV (42% of a typical shift of 1 eV) in 38 lines counted from another element's or from a metal's Fermi level. Our marks are 25% with nine right signs in ten for each of the first two groups, and 0.5 eV for the third. By those, the first misses. Without GeO₂'s values, whose miss led us to change Ge's PAW file, the first group was 0.29 eV (26.6%) off, and the first misses. 49 more measured values have no calculated one. A measured peak's assignment to a bonding is itself often inferred, and some were measured on another shell, as Ga's and Ge's 3d. Of the shifts in the first two groups, O's 12 were 0.50 eV (32.1%) off. As a test of the frozen core, HSE06's shifts between gas molecules were set against all-electron ΔSCF in PySCF: O 1s was, on average over 15 shifts, 0.02 eV (1%) off. The oxide's binding energies include this model's interface dipole, and are probably too high: against 18 measurements, such stacks' barriers for electrons in our DFT code's HSE06 were 0.8 eV off on average (25%) with oxidised interfaces and 1.3 eV (42%) with stoichiometric ones, mostly too low. In r²SCAN, in two stacks on Ru, a 4 × 4 mesh of k-points lowered the metal's line by 0.12 to 0.13 eV, which can be most of a metal atom's shift, and six of the oxide's by up to 0.06 eV (6% of a shift of 1 eV). In four stacks, twice the area moved eight of the oxide's lines by −0.07 to +0.12 eV. It raised most those whose hole draws part of an electron into the oxide, as happens where the barrier is low. ", "conventions": "A shift is positive where the binding energy is higher, and counts from a layer's mean line in the clean stack: O 1s from that of the amorphous HfO₂. A mean line is that of the layer's regular inner atoms, with their mean initial state and the mean screening of up to three of them. In the oxide they are those 3 to 5.5 Å from the metal, which screens them more than it would a thick film, and so unevenly that this zero is uncertain by a few tenths of an eV. A shift's initial-state part is that of the core's Kohn–Sham level in the ground state, and its final-state part is the rest, which comes from how the hole is screened. Each binding energy is calculated as a difference from the same line in a gas, and put on an absolute scale by the measured O 1s at 539.9 eV in H₂O (as given in Huang, J. Chem. Theory Comput., 20, 7990, 2024). A shift uses no measured value. Bader charges are our DFT code's, in r²SCAN, without the hole. Atoms keep their numbers in the clean stack. A depth counts from the plane that divides two layers, which an interface's own atoms can lie on either side of.", "mean_lines": [{"line": "O 1s", "layer": "amorphous HfO₂", "inner_atoms": 31, "of_which_a_hole_counts_in_the_mean": 3, "shift_eV": "the zero", "O 1s binding energy from the Fermi level, eV": {"r²SCAN": 530.04, "LAK": 530.01, "PBEsol": 530.18}, "standard_deviation_of_their_initial_state_shifts_in_PBEsol_eV": 0.27, "part of the line that is screening by the other layers, in the continuum model, eV": -0.31}], "atoms_with_a_hole": [{"atom": "O282", "place": "1.9 Å into the amorphous HfO₂ from the electrode's outer plane at interface 1", "bonds_angstrom": {"Ti118": 1.894, "Hf262": 2.065, "Hf160": 2.261}, "bond_angles_degrees": [110, 117, 132], "bader_charge": -1.28, "O 1s shift, eV": {"r²SCAN": 0.05, "LAK": 0.08, "PBEsol": 0.0}, "parts_of_PBEsol's_shift_eV": {"initial_state": 0.51, "final_state": -0.51}, "O 1s binding energy from the Fermi level, eV": {"r²SCAN": 530.09, "LAK": 530.09, "PBEsol": 530.18}, "its_gain_of_electrons_with_the_hole_in_r²SCAN": 0.0}, {"atom": "O287", "place": "2.1 Å into the amorphous HfO₂ from the electrode's outer plane at interface 1", "bonds_angstrom": {"Ti129": 1.729, "Hf199": 2.224}, "bond_angles_degrees": [134], "bader_charge": -1.1, "O 1s shift, eV": {"r²SCAN": -0.62, "LAK": -0.58, "PBEsol": -0.62}, "parts_of_PBEsol's_shift_eV": {"initial_state": 0.2, "final_state": -0.82}, "O 1s binding energy from the Fermi level, eV": {"r²SCAN": 529.42, "LAK": 529.43, "PBEsol": 529.56}, "its_gain_of_electrons_with_the_hole_in_r²SCAN": 0.0}, {"atom": "O286", "place": "4.1 Å into the amorphous HfO₂ from the electrode's outer plane at interface 1", "bonds_angstrom": {"Hf191": 1.992, "Hf280": 2.043, "Hf160": 2.146}, "bond_angles_degrees": [101, 108, 112], "bader_charge": -1.29, "O 1s shift, eV": {"r²SCAN": -0.43, "LAK": -0.43, "PBEsol": -0.41}, "parts_of_PBEsol's_shift_eV": {"initial_state": -0.42, "final_state": 0.01}, "O 1s binding energy from the Fermi level, eV": {"r²SCAN": 529.61, "LAK": 529.58, "PBEsol": 529.77}, "its_gain_of_electrons_with_the_hole_in_r²SCAN": 0.0}, {"atom": "O213", "place": "4.2 Å into the amorphous HfO₂ from the electrode's outer plane at interface 1", "bonds_angstrom": {"Hf211": 2.011, "Hf164": 2.036, "Hf131": 2.29}, "bond_angles_degrees": [97, 110, 121], "bader_charge": -1.32, "O 1s shift, eV": {"r²SCAN": 0.31, "LAK": 0.34, "PBEsol": 0.29}, "parts_of_PBEsol's_shift_eV": {"initial_state": 0.27, "final_state": 0.02}, "O 1s binding energy from the Fermi level, eV": {"r²SCAN": 530.35, "LAK": 530.35, "PBEsol": 530.47}, "its_gain_of_electrons_with_the_hole_in_r²SCAN": 0.0}, {"atom": "O292", "place": "4.5 Å into the amorphous HfO₂ from the electrode's outer plane at interface 1", "bonds_angstrom": {"Hf160": 1.947, "Hf154": 1.956}, "bond_angles_degrees": [141], "bader_charge": -1.28, "O 1s shift, eV": {"r²SCAN": -0.61, "LAK": -0.58, "PBEsol": -0.6}, "parts_of_PBEsol's_shift_eV": {"initial_state": -0.52, "final_state": -0.08}, "O 1s binding energy from the Fermi level, eV": {"r²SCAN": 529.43, "LAK": 529.43, "PBEsol": 529.58}, "its_gain_of_electrons_with_the_hole_in_r²SCAN": 0.0}, {"atom": "O226", "place": "4.1 Å into the amorphous HfO₂ from the electrode's outer plane at interface 2", "bonds_angstrom": {"Hf159": 2.05, "Hf206": 2.057, "Hf255": 2.094}, "bond_angles_degrees": [102, 112, 124], "bader_charge": -1.32, "O 1s shift, eV": {"r²SCAN": -0.11, "LAK": -0.11, "PBEsol": -0.12}, "parts_of_PBEsol's_shift_eV": {"initial_state": -0.1, "final_state": -0.02}, "O 1s binding energy from the Fermi level, eV": {"r²SCAN": 529.92, "LAK": 529.9, "PBEsol": 530.06}, "its_gain_of_electrons_with_the_hole_in_r²SCAN": 0.0}, {"atom": "O228", "place": "1.9 Å into the amorphous HfO₂ from the electrode's outer plane at interface 2", "bonds_angstrom": {"Ti20": 1.944, "Ti19": 1.999, "Hf206": 2.544, "Hf200": 2.556}, "bader_charge": -1.19, "O 1s shift, eV": {"r²SCAN": -0.64, "LAK": -0.66, "PBEsol": -0.6}, "parts_of_PBEsol's_shift_eV": {"initial_state": 0.38, "final_state": -0.98}, "O 1s binding energy from the Fermi level, eV": {"r²SCAN": 529.39, "LAK": 529.36, "PBEsol": 529.58}, "its_gain_of_electrons_with_the_hole_in_r²SCAN": -0.01}], "agreement_of_the_functionals_on_those_shifts": {"margin": 0.1, "all methods": {"on_each_atom's_sign": {"agree": 6, "disagree": 0, "too_close_to_tell": 1}, "on_each_pair's_order": {"agree": 18, "disagree": 0, "too_close_to_tell": 3}}, "LAK against r²SCAN": {"on_each_atom's_sign": {"agree": 6, "disagree": 0, "too_close_to_tell": 1}, "on_each_pair's_order": {"agree": 18, "disagree": 0, "too_close_to_tell": 3}, "mean_difference": 0.0157, "mean_absolute_difference_as_percent_of_the_mean_size": 5.4, "mean_absolute_difference_in_changes_between_atoms_as_percent_of_their_mean_size": 5.8}, "PBEsol against r²SCAN": {"on_each_atom's_sign": {"agree": 6, "disagree": 0, "too_close_to_tell": 1}, "on_each_pair's_order": {"agree": 18, "disagree": 0, "too_close_to_tell": 3}, "mean_difference": -0.00143, "mean_absolute_difference_as_percent_of_the_mean_size": 5.4, "mean_absolute_difference_in_changes_between_atoms_as_percent_of_their_mean_size": 7.9}}, "PBEsol's initial-state shifts of all the O atoms, with no hole": [{"layer": "amorphous HfO₂", "bonded_to": "two Hf", "atoms": 4, "mean_eV": -0.52, "range_eV": [-0.71, -0.42]}, {"layer": "amorphous HfO₂", "bonded_to": "three Hf", "atoms": 51, "mean_eV": -0.12, "range_eV": [-0.88, 0.43]}, {"layer": "amorphous HfO₂", "bonded_to": "four Hf", "atoms": 35, "mean_eV": 0.1, "range_eV": [-0.34, 0.57]}, {"layer": "amorphous HfO₂", "bonded_to": "five Hf", "atoms": 1, "mean_eV": -0.07}, {"layer": "amorphous HfO₂", "bonded_to": "three Hf and one Ti", "atoms": 2, "mean_eV": 0.59, "range_eV": [0.55, 0.63]}, {"layer": "amorphous HfO₂", "bonded_to": "two Hf and one Ti", "atoms": 20, "mean_eV": 0.46, "range_eV": [0.32, 0.64]}, {"layer": "amorphous HfO₂", "bonded_to": "two Hf and two Ti", "atoms": 2, "mean_eV": 0.39, "range_eV": [0.38, 0.4]}, {"layer": "amorphous HfO₂", "bonded_to": "one Hf and one Ti", "atoms": 3, "mean_eV": 0.18, "range_eV": [0.11, 0.23]}], "median minutes for one hole on 32 CPUs, with each functional starting from the last one's orbitals": {"PBEsol": 16.1, "r²SCAN": 9.6, "LAK": 9.2}, "run_times": ["single points of the ground state in VASP, in PBEsol, then r²SCAN, then LAK (301 atoms): 3,814 s on 32 vCPUs (AMD EPYC).", "single points with a core hole in VASP, in PBEsol, then r²SCAN, then LAK, 7 runs (301 atoms): 1,538 to 2,522 s each on 32 vCPUs (AMD EPYC)."]}